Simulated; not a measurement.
{"title": "Sn (second layer) + Si (top layer) → Sn (top layer) + Si (second layer), on H-covered Si(001)-2×1", "sort": "direct exchange between the top two layers", "process": "epitaxy on Si from the vapour, or its doping, pretreatment or contamination", "equation": "Sn (second layer) + Si (top layer) → Sn (top layer) + Si (second layer)", "surface": "H-covered Si(001)-2×1: rows of dimers, eight to a cell. Each dangling bond bears H.", "series": [{"series": "direct exchange between the top two layers, as the dopant changes (crystal: Si; face: (001)-2×1; cover: H)", "what_changes": "the dopant", "here": "Sn"}, {"series": "direct exchange between the top two layers, as the cover changes (dopant: Sn; crystal: Si; face: (001)-2×1)", "what_changes": "the cover", "here": "H"}, {"series": "direct exchange between the top two layers, as the crystal changes (dopant: Sn; face: (001)-2×1; cover: H)", "what_changes": "the crystal", "here": "Si"}, {"series": "direct exchange between the top two layers, as the strain changes (dopant: Sn; crystal: Si; face: (001)-2×1; cover: H)", "what_changes": "the strain", "here": "none"}], "method": {"slab": "The slab has 7 atomic layers, and was built at the bulk's r²SCAN+rVV10 lattice constants. Its lowest two layers are held, as is the underside's ending of H. The top's reconstruction and cover were chosen, and weren't tested against others. For this record DFT relaxed all but the 64 held atoms of the slab's 160 (SnSi₁₁₁H₄₈), in a periodic cell of 15.37 by 15.37 Å at 90° (2.36 nm²) that is 25 Å high.", "dft": "Plane-wave PAW DFT in our DFT code, with a cutoff of 510 eV (around which the plane waves fade out), the single k-point (0.25, 0.25), Gaussian smearing of 0.02 eV and a dipole correction. Structures were converged on r²SCAN+rVV10's own forces, to 0.03 eV/Å unless a doubt says otherwise, by our optimiser, in which a learned potential only chooses the next point. Each energy is then a single point with a search for lower electronic states, magnetic ones included. The values in HSE06-D3(BJ), rev-vdW-DF2 and RPBE are such single points on r²SCAN+rVV10's structures, and not those methods' own minima or saddles. RPBE has no dispersion term, so can put a state that dispersion binds, as it does a large adsorbed molecule, far too high.", "search": "Paths were searched with the potential PET-MAD (PET-MAD-S 1.6, learned from r²SCAN without spin), with D3(BJ) added. It relaxed 32 chains of images to 2 given ends, and found 32 paths, repeats included. 5 of the lowest paths were then tried in DFT. The record gives one that runs downhill from the gas if there is one, and otherwise the lowest, preferring those without side reactions. Each saddle has a negative curvature in DFT, and was followed down on both sides. A lower path, or another reaction altogether, may exist.", "clusters": "A value “on a cluster” is the slab's in HSE06-D3(BJ), plus the named method's less HSE06-D3(BJ)'s on H30Si25Sn, which is cut from each structure around the reacting atoms, with H on its 24 cut bonds. A gas is its own cluster. Those runs are our DFT code's, all-electron and scalar-relativistic, with the functionals in x2c-TZVPPall with added diffuse functions, and with no counterpoise correction. Whatever the cluster leaves out, such as most of a molecule's binding by dispersion, stays the hybrid's. As a test of the cut, the change from r²SCAN+rVV10 to HSE06-D3(BJ) in the barrier differs by 0.03 eV between cluster and slab, or 1% of that value.", "zero_point_terms": "They are harmonic, from the vibrations of 10 atoms at and around the reacting bonds, with all the others held. Each is for r²SCAN+rVV10's own states, and needn't suit a method whose value is between others.", "warnings": "The optimiser's points go through the program's interface for dynamics, which can warn of a trajectory's energy whenever the search jumps to an unrelated structure. A real change of electronic state at a given structure shows against its single point, and is then listed as a doubt."}, "known_errors": ["This sort of step hasn't been checked against measurements. Where 17 of our saddles' energies from the gas were set against experiments, mostly for small molecules on silicon and metals, r²SCAN+rVV10 was off by 0.38 eV on average (70% of their mean size), and too low in 16. On the same structures the error was 0.30 eV (55%) in rev-vdW-DF2, 0.28 eV (51%) in RPBE.", "In 94 random steps of this kind, a second search with two to four times the tries found a path more than 0.1 eV lower, or one with no barrier, in 6, where barriers averaged 1.0 eV. Six slower ones hadn't ended, and neither search can find a mechanism that wasn't among its routes.", "On our structures, mostly of non-metals, VASP's single points repeated 133 of r²SCAN+rVV10's barriers to 0.008 eV on average (1% of their mean size), and 159 reaction energies to 0.012 eV (1%). A finer k-mesh moved such values by under 0.01 eV on average (under 1%), and by 0.17 eV at most.", "Energies are electronic ones, extrapolated to no smearing, with no zero-point, thermal or entropy terms and no spin–orbit coupling. They hold for this slab and coverage, and the slab's size wasn't varied for this case."], "reacting_bonds": {"site_and_mechanism": "the two bonded atoms swap places directly, with no adatom or vacancy to help"}, "outcome": "4 saddles were found on the path.", "values": [{"quantity": "barrier", "definition": "The energy of saddle 4 less that of the surface before the step. It's the path's largest rise from a minimum to a later saddle. In ωB97M-V on a cluster, another of the path's saddles or minima gives a larger value, which is the one given.", "eV": {"r²SCAN+rVV10": 3.11, "HSE06-D3(BJ)": 3.12, "rev-vdW-DF2": 2.77, "RPBE": 2.69, "ωB97M-V on a cluster": 3.45}, "agreement": "The slab's 3 methods with dispersion span 0.35 eV, or 11% of r²SCAN+rVV10's value.", "zero_point_term_to_add_eV": {"r²SCAN+rVV10": -0.1}}, {"quantity": "reverse barrier", "definition": "The energy of saddle 4 less that of the path's end. It's the largest such rise on the way back from the path's end. In ωB97M-V on a cluster, another of the path's saddles or minima gives a larger value, which is the one given.", "eV": {"r²SCAN+rVV10": 3.07, "HSE06-D3(BJ)": 3.07, "rev-vdW-DF2": 2.74, "RPBE": 2.7, "ωB97M-V on a cluster": 3.35}, "agreement": "The slab's 3 methods with dispersion span 0.33 eV, or 11% of r²SCAN+rVV10's value.", "zero_point_term_to_add_eV": {"r²SCAN+rVV10": -0.07}}, {"quantity": "reaction energy", "definition": "The energy of the path's end less that of the surface before the step. It's negative where the step releases energy. The product is the minimum in which this path ends, and may not be the lowest.", "eV": {"r²SCAN+rVV10": 0.04, "HSE06-D3(BJ)": 0.05, "rev-vdW-DF2": 0.02, "RPBE": -0.01, "ωB97M-V on a cluster": 0.1}, "agreement": "The slab's 3 methods with dispersion agree on the sign, and span 0.03 eV.", "zero_point_term_to_add_eV": {"r²SCAN+rVV10": -0.03}}], "rate_constants": {"about": "log₁₀ of rates in s⁻¹ over one saddle at one site, by harmonic transition-state theory. Each takes its method's energies, and r²SCAN+rVV10's quantum vibrations of the atoms that the zero-point terms cover, with those under 50 cm⁻¹ raised to that. The spread is that of the methods with dispersion. It isn't the whole error, since tunnelling, other paths, anharmonic motion and the other atoms' entropy are left out. None is given where a barrier is too low for the theory, or from a molecule that the method binds by under 3kT. They haven't been checked against measurements, and aren't rates of growth or etching.", "tables": [{"of": "From the surface before the step over saddle 4. In ωB97M-V on a cluster another saddle or minimum gives a larger rise, so there the step is probably slower.", "rates": [{"celsius": 400, "log10_per_second": {"r²SCAN+rVV10": -8.9, "HSE06-D3(BJ)": -9.0, "rev-vdW-DF2": -6.3, "RPBE": -5.8, "ωB97M-V on a cluster": -11.1}, "spread_in_decades": 4.8}, {"celsius": 600, "log10_per_second": {"r²SCAN+rVV10": -3.7, "HSE06-D3(BJ)": -3.7, "rev-vdW-DF2": -1.7, "RPBE": -1.2, "ωB97M-V on a cluster": -5.3}, "spread_in_decades": 3.6}, {"celsius": 800, "log10_per_second": {"r²SCAN+rVV10": -0.3, "HSE06-D3(BJ)": -0.3, "rev-vdW-DF2": 1.3, "RPBE": 1.6, "ωB97M-V on a cluster": -1.7}, "spread_in_decades": 3.0}, {"celsius": 1000, "log10_per_second": {"r²SCAN+rVV10": 1.9, "HSE06-D3(BJ)": 1.9, "rev-vdW-DF2": 3.3, "RPBE": 3.6, "ωB97M-V on a cluster": 0.8}, "spread_in_decades": 2.5}]}, {"of": "Backwards from the path's end over saddle 4. In ωB97M-V on a cluster another saddle or minimum gives a larger rise, so there the step is probably slower.", "rates": [{"celsius": 400, "log10_per_second": {"r²SCAN+rVV10": -8.9, "HSE06-D3(BJ)": -8.9, "rev-vdW-DF2": -6.5, "RPBE": -6.2, "ωB97M-V on a cluster": -10.7}, "spread_in_decades": 4.2}, {"celsius": 600, "log10_per_second": {"r²SCAN+rVV10": -3.7, "HSE06-D3(BJ)": -3.7, "rev-vdW-DF2": -1.8, "RPBE": -1.6, "ωB97M-V on a cluster": -5.1}, "spread_in_decades": 3.3}, {"celsius": 800, "log10_per_second": {"r²SCAN+rVV10": -0.4, "HSE06-D3(BJ)": -0.4, "rev-vdW-DF2": 1.1, "RPBE": 1.3, "ωB97M-V on a cluster": -1.5}, "spread_in_decades": 2.6}, {"celsius": 1000, "log10_per_second": {"r²SCAN+rVV10": 1.9, "HSE06-D3(BJ)": 1.9, "rev-vdW-DF2": 3.1, "RPBE": 3.3, "ωB97M-V on a cluster": 0.9}, "spread_in_decades": 2.2}]}]}, "states": {"about": "All of these are r²SCAN+rVV10's, unless a key names another method. An atom's number is its place in the cell, and a bonded neighbour is any atom within about 1.3 times the sum of the covalent radii, which at a saddle can be a mere contact. Energies count from the surface before the step, with any arriving gas far away. An imaginary wavenumber is from DFT's curvature along a direction that the optimiser's model gave, so its size is a lower limit. Stiff vibrations are the harmonic ones above 1300 cm⁻¹, of the atoms around the reacting bonds alone. Bader's charges are left out where their basins were doubtful, and on a slab with covalent bonds between like atoms, where their signs can mislead. Löwdin's are on another scale, and are too positive by the electrons that their orbitals miss, as their mean shows. A slab's gap and edges are those of the whole thin slab at its k-points, surface states and underside included, so they aren't the material's own. Those points omit Γ, so they can overstate even the slab's gap, and serve only to compare states. The dipole is the whole cell's, and is positive where its positive end is on top.", "in_order": [{"state": "the surface before the step", "is": "a minimum", "energy_eV": 0.0, "stiff_vibrations_per_cm": [2155, 2163, 2166], "bonded_neighbours_Å": {"Si11": "H159 1.49, Si27 2.34, Si12 2.40, Sn23 2.55", "Sn23": "Si11 2.55, Si7 2.55, Si38 2.56, Si39 2.58"}, "loewdin_charges_e": {"Si11": 0.11, "Sn23": 0.15, "mean of all atoms": 0.04}, "gap_eV": {"r²SCAN+rVV10": 1.98, "HSE06-D3(BJ)": 2.43}, "band_edges_from_the_vacuum_eV": {"r²SCAN+rVV10": {"highest_filled": -5.35, "lowest_empty": -3.37}, "HSE06-D3(BJ)": {"highest_filled": -5.6, "lowest_empty": -3.16}}, "dipole_e_Å": 0.22}, {"state": "the path's start", "is": "a minimum", "energy_eV": 0.0}, {"state": "saddle 1", "is": "a saddle", "energy_eV": 2.49, "imaginary_wavenumber_per_cm": 219, "stiff_vibrations_per_cm": [2039, 2127, 2164], "bonded_neighbours_Å": {"Si11": "H159 1.51, Si27 2.35, Si12 2.36, Si39 2.61, Sn23 2.82", "Sn23": "Si38 2.63, Si7 2.65, Si11 2.82"}, "loewdin_charges_e": {"Si11": 0.08, "Sn23": 0.16, "mean of all atoms": 0.04}, "gap_eV": {"r²SCAN+rVV10": 0.98, "HSE06-D3(BJ)": 1.37}, "dipole_e_Å": 0.2, "other_bonds_since_the_reactants": "Si11–Si39 formed, and Sn23–Si39 parted"}, {"state": "intermediate 1", "is": "a minimum", "energy_eV": 2.22, "other_bonds_since_the_reactants": "Si11–Si39 and Sn23–H159 formed, and Si11–Sn23 and Sn23–Si39 parted"}, {"state": "saddle 2", "is": "a saddle", "energy_eV": 2.64, "imaginary_wavenumber_per_cm": 485, "stiff_vibrations_per_cm": [1901, 2117, 2161], "bonded_neighbours_Å": {"Si11": "H159 1.55, Si27 2.39, Si39 2.42, Si12 2.54, Sn23 2.67", "Sn23": "Si11 2.67, Si7 2.68, Si38 2.72"}, "loewdin_charges_e": {"Si11": 0.08, "Sn23": 0.08, "mean of all atoms": 0.04}, "gap_eV": {"r²SCAN+rVV10": 1.27, "HSE06-D3(BJ)": 1.65}, "dipole_e_Å": 0.21, "other_bonds_since_the_reactants": "Si11–Si39 formed, and Sn23–Si39 parted"}, {"state": "intermediate 2", "is": "a minimum", "energy_eV": 1.66, "other_bonds_since_the_reactants": "Si11–Si38, Si11–Si39 and Si12–H159 formed, and Si11–Si12, Si11–H159, Sn23–Si38 and Sn23–Si39 parted"}, {"state": "saddle 3", "is": "a saddle", "energy_eV": 2.96, "imaginary_wavenumber_per_cm": 602, "stiff_vibrations_per_cm": [1735, 2129, 2146], "bonded_neighbours_Å": {"Si11": "Si38 2.41, Si39 2.42, Si27 2.49, Sn23 2.54", "Sn23": "H159 1.75, Si11 2.54, Si7 2.63"}, "loewdin_charges_e": {"Si11": 0.01, "Sn23": 0.23, "mean of all atoms": 0.04}, "gap_eV": {"r²SCAN+rVV10": 1.44, "HSE06-D3(BJ)": 1.76}, "dipole_e_Å": 0.24, "other_bonds_since_the_reactants": "Si11–Si38, Si11–Si39 and Sn23–H159 formed, and Si11–Si12, Si11–H159, Sn23–Si38 and Sn23–Si39 parted"}, {"state": "intermediate 3", "is": "a minimum", "energy_eV": 1.96, "other_bonds_since_the_reactants": "Si11–Si38, Si11–Si39, Si12–Sn23 and Sn23–H159 formed, and Si11–Si12, Si11–H159, Sn23–Si38 and Sn23–Si39 parted"}, {"state": "saddle 4", "is": "a saddle", "energy_eV": 3.11, "imaginary_wavenumber_per_cm": 272, "stiff_vibrations_per_cm": [1883, 2118, 2161], "bonded_neighbours_Å": {"Si11": "Si38 2.33, Si39 2.34, Sn23 2.44", "Sn23": "H159 1.71, Si11 2.44, Si12 2.64, Si7 2.93"}, "loewdin_charges_e": {"Si11": 0.12, "Sn23": 0.43, "mean of all atoms": 0.04}, "gap_eV": {"r²SCAN+rVV10": 0.52, "HSE06-D3(BJ)": 0.85}, "dipole_e_Å": 0.26, "other_bonds_since_the_reactants": "Si11–Si38, Si11–Si39, Si12–Sn23 and Sn23–H159 formed, and Si11–Si12, Si11–Si27, Si11–H159, Sn23–Si38 and Sn23–Si39 parted"}, {"state": "the path's end", "is": "a minimum", "energy_eV": 0.04, "stiff_vibrations_per_cm": [1867, 2157, 2161], "bonded_neighbours_Å": {"Si11": "Si7 2.34, Si39 2.35, Si38 2.37, Sn23 2.57", "Sn23": "H159 1.72, Si11 2.57, Si27 2.57, Si12 2.63"}, "loewdin_charges_e": {"Si11": -0.03, "Sn23": 0.28, "mean of all atoms": 0.04}, "gap_eV": {"r²SCAN+rVV10": 1.99, "HSE06-D3(BJ)": 2.44}, "dipole_e_Å": 0.21, "other_bonds_since_the_reactants": "Si7–Si11, Si11–Si38, Si11–Si39, Si12–Sn23, Sn23–Si27 and Sn23–H159 formed, and Si7–Sn23, Si11–Si12, Si11–Si27, Si11–H159, Sn23–Si38 and Sn23–Si39 parted"}]}, "structures": {"about": "Positions in Å of the reacting groups and the atoms that hold them, with the vacuum along +z. The slab is periodic in its plane, so two bonded atoms may be printed a cell apart. The minima and saddles are r²SCAN+rVV10's.", "the path's start": "Si7 8.50 3.65 15.17; Si11 8.50 7.88 15.17; Si12 10.89 7.72 15.02; Sn23 7.70 5.76 13.98; Si27 7.82 9.65 13.79; Si38 5.62 5.77 12.48; Si39 9.65 5.77 12.29; H159 8.03 8.02 16.58", "saddle 1": "Si7 8.48 3.61 15.18; Si11 8.80 7.54 14.50; Si12 11.11 7.74 14.90; Sn23 6.77 5.61 14.86; Si27 7.86 9.55 13.72; Si38 5.72 5.69 12.44; Si39 9.57 5.97 12.56; H159 8.45 7.10 15.90", "saddle 2": "Si7 8.43 3.61 15.22; Si11 8.54 7.24 14.12; Si12 10.93 7.67 14.86; Sn23 6.66 5.63 15.14; Si27 7.86 9.48 13.65; Si38 5.74 5.70 12.58; Si39 9.68 5.98 12.40; H159 9.14 6.90 15.50", "saddle 3": "Si7 8.82 3.46 15.56; Si11 7.73 6.80 13.63; Si12 10.94 7.46 15.15; Sn23 8.18 5.98 15.99; Si27 7.73 9.29 13.55; Si38 5.77 5.91 12.54; Si39 9.56 5.87 12.35; H159 9.23 7.04 16.89", "saddle 4": "Si7 8.72 3.79 15.36; Si11 7.69 6.11 13.53; Si12 11.10 7.51 15.09; Sn23 8.66 6.69 15.70; Si27 7.71 9.44 13.84; Si38 5.65 5.80 12.45; Si39 9.64 5.76 12.28; H159 7.71 7.06 17.07", "the path's end": "Si7 8.41 3.79 14.99; Si11 7.77 5.68 13.77; Si12 11.00 7.69 15.05; Sn23 8.38 7.69 15.24; Si27 7.77 9.70 13.77; Si38 5.75 5.75 12.52; Si39 9.60 5.77 12.30; H159 7.75 7.69 16.83"}, "run_times": ["r²SCAN+rVV10 relaxation in our DFT code, with the learned potential PET-MAD choosing the steps, 4 runs (160 atoms): 59 to 89 s each on 16 vCPUs (AMD EPYC).", "r²SCAN+rVV10 single point in our DFT code, with a search for lower electronic states, 13 runs (160 atoms): 86 to 209 s each on 16 vCPUs (AMD EPYC).", "search for the step's paths with the learned potential PET-MAD and D3(BJ) (160 atoms): 5,633 s on 16 vCPUs (Intel Xeon).", "r²SCAN+rVV10 search for saddles and their ends in our DFT code, with the learned potential PET-MAD choosing the steps (160 atoms): 3,476 s on 16 vCPUs (AMD EPYC).", "rev-vdW-DF2 single point in our DFT code, with a search for lower electronic states (160 atoms): 78 s on 16 vCPUs (AMD EPYC).", "RPBE single point in our DFT code, with a search for lower electronic states (160 atoms): 67 s on 16 vCPUs (AMD EPYC).", "HSE06-D3(BJ) single point in our DFT code, with a search for lower electronic states (160 atoms): 27 s on one H200.", "rev-vdW-DF2 single points on 5 structures in our DFT code, with a search for lower electronic states (160 atoms): 389 s on 16 vCPUs (AMD EPYC).", "RPBE single points on 5 structures in our DFT code, with a search for lower electronic states (160 atoms): 426 s on 16 vCPUs (AMD EPYC).", "HSE06-D3(BJ) single points on 5 structures in our DFT code, with a search for lower electronic states (160 atoms): 248 s on one H200.", "r²SCAN+rVV10 force constants by finite differences in our DFT code, 6 runs (160 atoms): 661 to 1,027 s each on 16 vCPUs (AMD EPYC).", "single points of a molecule or a capped cluster in HSE06-D3(BJ), ωB97M-V, r²SCAN+rVV10, in a triple-zeta basis, in our DFT code, 6 runs (56 atoms): 105 to 160 s each on 16 vCPUs (AMD EPYC, Intel Xeon)."]}